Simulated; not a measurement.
{"formula": "AcSb3S6", "space_group": "P2_1/m", "property": "Mössbauer parameters", "of": {"nucleus": "121Sb"}, "method": {"name": "r²SCAN+rVV10", "program": "dft", "known_error": "In our tests its isomer shifts missed 16 measured ones by 0.5 mm/s on average, and its quadrupole couplings missed 83 measured ones of various elements, three of them Sb's, by 10% in the median."}, "notes": ["The parameters are for atoms at rest. Velocities are for the γ ray of 37.13 keV. The coupling is eQVzz, for the ground level's tabulated quadrupole moment Q of −543 mb (Stone, IAEA, INDC(NDS)-0833, 2021). A site's number counts its element's sites in the structure's order.", "The isomer shift is against InSb, from the density at the nucleus by a straight line that is fitted to the measured shifts of 16 sites. In our tests that line put InSb itself at +0.47 mm/s, and not at zero. How well it ranks similar crystals hasn't been tested.", "Spin–orbit coupling is left out, which can move the gradients at and beside Sb. In our tests it moved some heavy elements' by next to nothing, and Bi's in Bi₂Se₃ by over half.", "The remaining notes are on the crystal's structure and ground state.", "Without spin–orbit coupling, a narrow gap in r²SCAN+rVV10 of a compound of Sb, Te, Hg or Tl can be too wide as well as too narrow."], "values": {"sites": {"Sb1": {"isomer_shift_mm_per_s": -6.27, "quadrupole_coupling_mm_per_s": 7.13, "Vzz_1e21_V_per_m2": -16.3, "asymmetry": 0.44, "Vzz_axis": "at 45° to its shortest bond (to S)"}, "Sb2": {"isomer_shift_mm_per_s": -5.72, "quadrupole_coupling_mm_per_s": 8.95, "Vzz_1e21_V_per_m2": -20.4, "asymmetry": 0.25, "Vzz_axis": "at 40° to its shortest bond (to S)"}, "Sb3": {"isomer_shift_mm_per_s": -6.66, "quadrupole_coupling_mm_per_s": 9.97, "Vzz_1e21_V_per_m2": -22.7, "asymmetry": 0.11, "Vzz_axis": "towards a neighbouring S"}}, "mean_isomer_shift_mm_per_s": -6.21}, "structure": {"cell": {"a": 11.66, "b": 3.96, "c": 11.682, "beta": 101.38}, "sites": [["Ac", "2e", 0.1878, 0.25, 0.0275], ["Sb", "2e", 0.3351, 0.25, 0.4241], ["Sb", "2e", 0.5871, 0.25, 0.1618], ["Sb", "2e", 0.9666, 0.25, 0.6937], ["S", "2e", 0.1249, 0.25, 0.4533], ["S", "2e", 0.2718, 0.25, 0.7885], ["S", "2e", 0.6154, 0.25, 0.4367], ["S", "2e", 0.6129, 0.25, 0.9566], ["S", "2e", 0.7842, 0.25, 0.768], ["S", "2e", 0.9633, 0.25, 0.1267]], "relaxed_in": "r²SCAN+rVV10", "starting_structure": "a calculated one from the Open Quantum Materials Database"}, "ground_state": {"method": "r²SCAN+rVV10", "program": "dft", "energy_above_hull_meV_per_atom": 13, "magnetic_order": "none"}, "notes_on_the_results": {"notes": ["By Löwdin's projections, Sb1's valence shell holds 1.87 s and 2.34 p electrons, of which the p orbital along the axis of Vzz holds 0.88 electrons, and the two across it 0.73 each on average; Sb2's valence shell holds 1.84 s and 2.36 p electrons, of which the p orbital along the axis of Vzz holds 0.90 electrons, and the two across it 0.73 each on average; Sb3's valence shell holds 1.87 s and 2.30 p electrons, of which the p orbital along the axis of Vzz holds 0.85 electrons, and the two across it 0.72 each on average. These counts move charge from anions to cations, so they compare only between sites with like neighbours, and to about 0.03 electron. In our tests an imbalance of under 0.2 electron followed the gradient poorly. In a few test crystals an s electron was worth about −19 mm/s of shift, and a p electron +1."]}, "run_times": {"this_property": ["r²SCAN+rVV10 single point with electric field gradients (20 atoms, 80 k-points): 38 s on 16 vCPUs (Intel Xeon).", "r²SCAN+rVV10 single point (20 atoms, 80 k-points): 48 s on 16 vCPUs (Intel Xeon).", "Together these used 23 vCPU-minutes."]}}